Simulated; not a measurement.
{"formula": "Li4Fe5Sb3O16", "space_group": "Cm", "property": "Bader charges", "method": {"name": "r²SCAN+U (U = 2.5 eV on Fe), with Bader's analysis of the density", "program": "our DFT code", "known_error": "In our tests on over 100 crystals, our DFT code's and VASP's mean charges of an element differed by 0.01 e in the median, and by about 0.3 e at most, in perchlorates, where our DFT code's match a calculation with all the electrons."}, "notes": ["Sites are numbered by element in the order of the structure's list, and are given only where an element's atoms differ by 0.05 e or more.", "A Bader charge is not an oxidation state: in a salt it's usually smaller, and in an alloy it also counts how the atoms share the space.", "Our own script averages the atoms' charges, and gives any maximum of the density on a bond between two like atoms of a non-metal or metalloid to those atoms.", "The values leave out spin–orbit coupling.", "The remaining notes are on the crystal's structure and ground state.", "In our tests on oxides, the gap in r²SCAN with a U missed measured ones by 0.5 eV on average, and was about as often too wide as too narrow.", "r²SCAN+U can choose the wrong magnetic order, or give one to a crystal that really has none."], "caution": "The crystal's structure or ground state is in some doubt; see the notes after the results.", "structure": {"cell": {"a": 10.542, "b": 6.045, "c": 9.683, "beta": 90.21}, "sites": [["Li", "2a", 0, 0, 0], ["Li", "2a", 0.0048, 0, 0.5102], ["Li", "2a", 0.331, 0, 0.6199], ["Li", "2a", 0.6659, 0, 0.1048], ["Fe", "2a", 0.1561, 0, 0.2855], ["Fe", "2a", 0.3139, 0, -0.0004], ["Fe", "2a", 0.6442, 0, 0.5154], ["Fe", "4b", 0.077, 0.2566, 0.7879], ["Sb", "2a", 0.8216, 0, 0.7892], ["Sb", "4b", 0.405, 0.2467, 0.2845], ["O", "2a", 0.156, 0, 0.9056], ["O", "2a", 0.3316, 0, 0.3998], ["O", "2a", 0.4764, 0, 0.164], ["O", "2a", 0.5125, 0, 0.6718], ["O", "2a", 0.6624, 0, 0.9025], ["O", "2a", 0.8295, 0, 0.3964], ["O", "2a", 0.9798, 0, 0.1796], ["O", "2a", 0.9889, 0, 0.694], ["O", "4b", 0.059, 0.2419, 0.3962], ["O", "4b", 0.2382, 0.2742, 0.6723], ["O", "4b", 0.2585, 0.2268, 0.1605], ["O", "4b", 0.4077, 0.2613, 0.905]], "relaxed_in": "r²SCAN+U (U = 2.5 eV on Fe)", "starting_structure": "a calculated one from the Materials Project"}, "values": {"mean_charges_e": {"Li": 0.9, "Fe": 1.74, "Sb": 2.99, "O": -1.33}, "charges_of_unlike_sites_e": {"Fe1": 1.46, "Fe2": 1.93, "Fe3": 1.51, "Fe4": 1.91, "O1": -1.3, "O2": -1.31, "O3": -1.32, "O4": -1.31, "O5": -1.32, "O6": -1.33, "O7": -1.35, "O8": -1.35, "O9": -1.35, "O10": -1.33, "O11": -1.33, "O12": -1.33}, "mean_basin_volumes_Å3": {"Li": 3.1, "Fe": 8.8, "Sb": 9.1, "O": 14.1}}, "ground_state": {"method": "r²SCAN+U", "program": "our DFT code", "energy_above_hull_meV_per_atom": 62, "magnetic_order": "ferrimagnetic", "kind_of_order_is_decided_in_this_method": false}, "notes_on_the_results": {"notes": ["The remaining notes are on the crystal's structure and ground state.", "The magnetic order is undecided, since the lowest states are too close to rank with confidence."]}, "run_times": {"this_property": ["Our DFT code, r²SCAN+U single point with Bader charges (28 atoms, 144 k-points, spin-polarised): 2.7 min on 16 vCPUs (Intel Xeon)."]}}